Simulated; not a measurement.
{"formula": "KOH", "space_group": "P2_1/c", "property": "a structure, formation energy and energy above competing phases from up to four learned potentials", "method": {"name": "a look by learned potentials, starting from the crystal as relaxed in r²SCAN", "program": "UPET 0.3.1; MACE 0.3.16; ASE 3.30", "run_in": "the learned potential PET-MAD", "as_run": ["Learned potentials relaxed the crystal again, with its symmetry kept, so the structure and all values here come from their relaxations and not from DFT's. They give no moments and no gap. This is PET-MAD's structure."], "in_general": "Up to four learned potentials, and not DFT, relax the crystal, its elements and its likeliest competing phases: PET-MAD 1.6 and PET-OMATPES, which learned r²SCAN, and PET-OMat and MACE-MPA-0, which learned PBE. The first that suits it gives the values. None has dispersion or tells magnetic orders apart. For nine in ten dense, nonmagnetic crystals, volume was within 1% of r²SCAN's, and energy above competing phases within 25 meV per atom. ASE relaxes each structure, and our own scripts compare their energies. A gas is taken as a solid, with a fixed correction to r²SCAN's gas in the potentials that learned that functional.", "caveats": ["When hot, KOH is cubic, with its OH ions oriented at random. This is an ordered monoclinic form."]}, "notes": ["potential | learned from | space group | volume (Å³ per atom) | formation energy (eV per atom) | height above the lowest mixture (meV per atom) | height above the formula's lowest other listed structure (meV per atom)", "Fixed settings of the potentials' relaxations of a crystal and its competing phases, unless a run says otherwise: BFGS moves the atoms and the cell together, in steps of up to 0.15 Å, until the forces are under 0.003 eV/Å or ten energies in a row lie within 0.04 meV per atom. It stops after 300 steps, or fewer in a cell of over 20 atoms, and has then settled only if its energy moved by under 2 meV per atom in the last fifth of those steps."], "structure": {"cell": {"a": 5.609, "b": 3.967, "c": 7.843, "beta": 110.88}, "sites": [["K", "4e", 0.2201, 0.2486, 0.4308], ["O", "4e", 0.2889, 0.7309, 0.1997], ["H", "4e", 0.4318, 0.6129, 0.733]], "relaxed_in": "r²SCAN", "starting_structure": "a measured one, of the deuterated compound, from the Crystallography Open Database"}, "values": {"volume_in_a_learned_potential_at_its_own_relaxed_structure_in_Å³_per_atom": 13.63, "formation_energy_in_a_learned_potential_at_its_own_relaxed_structures_in_eV_per_atom": -1.452, "energy_above_competing_phases_in_a_learned_potential_at_its_own_relaxed_structures_in_meV_per_atom": -186}, "notes_on_the_results": {"notes": ["Learned potentials relaxed the crystal again, with its symmetry kept, so the structure and all values here come from their relaxations and not from DFT's. They give no moments and no gap. This is PET-MAD's structure.", "Relaxed KOH: space group P2_1/c, 12 atoms in the primitive cell, 13.63 Å³ per atom, 2.28 g/cm³", "{\"group\": \"P2_1/c\", \"cell\": {\"a\": 5.655, \"b\": 3.937, \"c\": 7.844, \"beta\": 110.55}, \"sites\": [[\"K\", \"4e\", 0.2172, 0.249, 0.43], [\"O\", \"4e\", 0.2854, 0.7332, 0.1982], [\"H\", \"4e\", 0.4309, 0.6166, 0.7325]]}", "Neighbours: K has 7 O (5 at 2.66 to 2.86 and 2 at 3.27 to 3.30 Å). O has 1 H at 0.97 Å and 7 K (5 at 2.66 to 2.86 and 2 at 3.27 to 3.30 Å). H has 1 O at 0.97 Å, and faces 1 O at 2.04 Å (O–H···O 175°). The shortest K–K distance is 3.58 Å.", "The strongest bonds, judged by their lengths, form layers, but the longer bonds between those, of which the shortest is K–O at 3.27 Å, add up to enough for the network to count as three-dimensional.", "PET-MAD | r²SCAN | P2_1/c | 13.63 | −1.452 | −186 | 1", "PET-OMATPES | r²SCAN | P2_1/c | 13.49 | −1.462 | −178 | 0", "PET-OMat | PBE | P2_1/c | 14.31 | −1.326 | −162 | 0", "MACE-MPA-0 | PBE | P2_1/c | 14.53 | −1.299 | −164 | 1", "Each potential's energies are on its own scale. It relaxed the elements too, and the listed phases that were likeliest to compete: 7 compounds of other formulas and 2 other structures of this formula. In PET-MAD the energy above these competing phases is −186 meV per atom, which is the height above the mixture. The crystal lies within 5 meV per atom of the lowest other listed structure in that potential, which counts as a tie.", "In each potential, the lowest mixture is 67% KOH·H₂O (from the Materials Project, space group P2_1/c) and 33% K₂O (from the Materials Project, space group Fm-3m), by atoms. In each potential, the formula's lowest other listed structure is KOH (from the Materials Project, space group Cmc2_1).", "Relaxing the crystal took 17 steps in PET-MAD, 26 steps in PET-OMATPES (from PET-MAD's result), 24 steps in PET-OMat and 26 steps in MACE-MPA-0."]}, "run_times": {"this_calculation": ["The learned potentials MACE-MPA-0, PET-MAD, PET-OMat and PET-OMATPES, relaxation in each, 15 runs: from 20 s (4 atoms) to 59 s (12 atoms) on 4 vCPUs, summing to 10 min."]}}